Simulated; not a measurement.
{"formula": "Cs2MnSiS4", "space_group": "Fddd", "property": "magnetic ground state among collinear orders", "method": {"name": "r²SCAN+rVV10", "program": "dft", "known_error": "On insulators without a U in our tests, it told rightly whether a magnet has a net moment or is an antiferromagnet in 124 of 135, missed measured ordered moments by 0.4 μB on average, and gave an order to 9 of 22 that really have none. Its competing phases and elements may have used any of our builds. Put on one zero, their energies agreed within 0.13 meV per atom in nine of ten, but about one magnetic run in fifty ended in another state."}, "notes": ["The moments are spins alone, and a site's is that within a sphere whose radius is about 0.4 of its atom's shortest bond.", "Without a U, the gap in r²SCAN+rVV10 of a compound with moments on an open d shell can be several times too narrow."], "caution": "Some of these results are doubtful; see the notes after them.", "structure": {"origin_choice": 2, "cell": {"a": 5.849, "b": 13.452, "c": 24.434}, "sites": [["Cs", "16g", 0.125, 0.125, 0.3009], ["Mn", "8a", 0.125, 0.125, 0.125], ["Si", "8b", 0.125, 0.125, 0.625], ["S", "32h", 0.0922, 0.2841, 0.8254]], "relaxed_in": "r²SCAN+rVV10", "starting_structure": "a calculated one from the Alexandria database"}, "values": {"magnetic_order": "antiferromagnetic", "kind_of_order_is_decided_in_this_method": true, "net_moment_μB_per_formula_unit": 0.0, "site_moments_μB": {"Mn": [4.1, -4.1], "S": [0.04, -0.04]}, "list_of_orders": [{"order": "the ground state's order (spins opposed in all of the Mn–Mn pairs at 5.85 Å, 1/4 at 7.12 Å and half at 7.33 Å)", "energy_meV_per_magnetic_atom": -10.5}, {"order": "spins opposed in all of the Mn–Mn pairs at 5.85 Å, 3/4 at 7.12 Å and half at 7.33 Å", "energy_meV_per_magnetic_atom": -9.6}, {"order": "spins opposed in none of the Mn–Mn pairs at 5.85 Å, all at 7.12 Å and none at 7.33 Å", "energy_meV_per_magnetic_atom": -2.0}, {"order": "spins opposed in none of the Mn–Mn pairs at 5.85 Å, half at 7.12 Å and all at 7.33 Å", "energy_meV_per_magnetic_atom": -1.6}, {"order": "parallel spins", "energy_meV_per_magnetic_atom": 0}]}, "ground_state": {"method": "r²SCAN+rVV10", "program": "dft", "energy_above_hull_meV_per_atom": 13}, "notes_on_the_results": {"notes": ["By their coarse meshes of k-points, the list's energies can be several meV off.", "Spins are opposed in all of the Mn–Mn pairs at 5.85 Å and in 1/4 at 7.12 Å. The spins form (111) layers 1.3 to 3.9 Å apart, two up and two down.", "This is the lowest state found from six collinear starts. The list's distances and energies, per Mn, are from rougher runs with fewer k-points, on the structure relaxed from parallel spins. With the full k-points, and relaxed only where that promised a gain, this state lies 10.5 meV per Mn below parallel spins. Relaxing this order promised next to no gain, so its structure is the one to which the parallel start relaxed. The list leaves out further states, from −1.0 up."]}}